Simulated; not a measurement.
{"formula": "Pd2Pt2Cu", "space_group": "Immm", "property": "orbital make-up of the electronic states", "method": {"name": "r²SCAN, with Löwdin's projections of the states", "program": "our DFT code", "known_error": "In our tests on 61 crystals, our DFT code and VASP agreed within 0.05 eV on a centre and 1 point on a share nine times in ten, but another choice of orbitals often changes a share by 10 to 60% of itself, and typically moves a centre by 0.1 eV, or by 0.3 for an early metal's d and 0.7 for a metal's p."}, "notes": ["Our DFT code projects the states on free atoms' orbitals, made orthogonal by Löwdin's method, and our own script averages over energy, so counts and shares are approximate.", "A shell's centre is the mean energy of the middle 80% of its filled states, over all its element's atoms, and its marks are the means around their 10% and 90% points. Its count includes its share of the bonds, so a formally empty shell has one too.", "Energies are from the Fermi level, and states are counted down to −12 eV. A shell may have gaps between its marks, so its centre is a mean and needn't be a level. Weight in a distant band can pull a mark far out, and the centre too.", "Densities of states are of both spins, and are converged to about 5%, except beside narrow peaks and in dips. Those at the Fermi level are averaged over about 0.1 eV, so beside a steep edge they take in its tail.", "The rest of the states lies in shells that aren't named, such as most elements' outer s, or in no orbital, as between the atoms. Most metals' empty p shells aren't projected on, so their neighbours' counts and shares take in part of that weight.", "These states are calculated without spin–orbit coupling, which would split Pt 5d."], "caution": "The crystal's structure or ground state is in some doubt; see the notes after the results.", "structure": {"cell": {"a": 2.745, "b": 3.851, "c": 13.678}, "sites": [["Pd", "4i", 0, 0, 0.1986], ["Pt", "4i", 0, 0, 0.4039], ["Cu", "2a", 0, 0, 0]], "relaxed_in": "r²SCAN", "starting_structure": "a calculated one from the Alexandria database"}, "values": {"filled_shells": {"Pd 4d": {"electrons_per_atom": 9.3, "centre_eV": -2.75, "lower_mark_eV": -5.1, "upper_mark_eV": -0.5}, "Pt 5d": {"electrons_per_atom": 9.0, "centre_eV": -3.08, "lower_mark_eV": -5.4, "upper_mark_eV": -0.5}, "Cu 3d": {"electrons_per_atom": 9.7, "centre_eV": -2.19, "lower_mark_eV": -4.0, "upper_mark_eV": -0.9}}, "states_at_the_fermi_level_per_eV_per_atom": 1.24, "mean_states_per_eV_per_atom_in_ranges_from_the_fermi_level": {"−1.5 to 0 eV": 1.63, "−0.3 to 0 eV": 1.77, "0 to 0.3 eV": 0.88, "0 to 1.5 eV": 0.44}, "shares_at_the_fermi_level_percent": {"Pd 4d": 44, "Pt 5d": 44, "Cu 3d": 7, "the rest": 5}, "states_at_the_fermi_level_per_eV_per_atom_of_its_element": {"Pd 4d": 1.36, "Pt 5d": 1.35, "Cu 3d": 0.45}}, "ground_state": {"method": "r²SCAN", "program": "our DFT code", "energy_above_hull_meV_per_atom": 28, "magnetic_order": "ferromagnetic", "kind_of_order_is_decided_in_this_method": false}, "notes_on_the_results": {"notes": ["Within 1.5 eV of the Fermi level the density of states, per eV and atom and averaged over about 0.1 eV, is highest (1.92) at the lower end of that range. Within 1.5 eV of the Fermi level it is lowest (0.26) at the upper end of that range.", "The remaining notes are on the crystal's structure and ground state.", "The magnetic order is undecided, since the lowest states are too close to rank with confidence. DFT often gives a metal weak moments that the real one lacks, so this one's may not be real.", "The moments vanish in a run with spin–orbit coupling, so the magnetic order that is given may exist only without it."]}, "run_times": {"this_property": ["Our DFT code, r²SCAN single point with density of states (5 atoms, 13×13×13 k-mesh, 24×24×24 k-mesh for the density of states, spin-polarised): 1.8 min on 16 vCPUs (AMD EPYC)."]}}